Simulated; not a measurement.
{"formula": "CsGdS2", "space_group": "P6_3/mmc", "property": "dielectric response", "method": {"name": "r²SCAN+rVV10 finite displacements for the vibrations and the Born charges, by forces and Berry phases, and HSE06 perturbation theory for the electronic permittivity, at 0 K, in its magnetic order and averaged over that order's domains", "program": "dft", "known_error": "In our tests of this method on magnetic insulators in which HSE06 gave a value, most of them with a U, the electronic permittivity was typically 5% from the measured one (12 crystals, whose mean errors reached 10%), and the static one typically 7% (15, many measured at room temperature, whose mean errors reached 21%)."}, "notes": ["The indices and the reflectance, at normal incidence, hold well below the gap and above the vibrations, and the polarisability is by Clausius and Mossotti's relation. A single permittivity is a mean over directions, and the single index and the reflectance follow from the mean electronic permittivity. The principal indices are listed lowest first, and the birefringence is their spread.", "Tensors have x along a and y in the plane of a and b, and a Born tensor is that of the atom at its site's listed position, with a row for each direction of the field.", "The listed frequencies are harmonic, at Γ and transverse, with each degenerate set given once. Stability away from Γ wasn't calculated.", "The remaining notes are on the crystal's structure and ground state.", "The gap in r²SCAN+rVV10 is typically 20 to 30% too narrow, by our tests.", "r²SCAN+rVV10 can choose the wrong magnetic order, or give one to a crystal that really has none."], "caution": "Some of these results are doubtful; see the notes after them.", "values": {"static_permittivity": 11.4, "electronic_permittivity": 4.54, "ionic_permittivity": 6.85, "refractive_index": 2.13, "principal_refractive_indices": [2.051, 2.171, 2.171], "birefringence": 0.12, "reflectance_below_the_gap": 0.131, "electronic_polarisability_Å3_per_formula_unit": 15.1, "static_permittivity_tensor": [[12.8, 0, 0], [0, 12.8, 0], [0, 0, 8.51]], "electronic_permittivity_tensor": [[4.71, 0, 0], [0, 4.71, 0], [0, 0, 4.21]], "born_charges_e": [{"site": "Cs", "mean": 1.4, "tensor": [[1.04, 0, 0], [0, 1.04, 0], [0, 0, 2.1]]}, {"site": "Gd", "mean": 3.57, "tensor": [[4.32, 0, 0], [0, 4.32, 0], [0, 0, 2.07]]}, {"site": "S", "mean": -2.48, "tensor": [[-2.68, 0, 0], [0, -2.68, 0], [0, 0, -2.09]]}], "infrared_active_frequencies_cm-1": [62, 107, 173, 231], "permittivity_that_each_adds": [0.0, 0.71, 5.42, 0.72], "other_optical_frequencies_cm-1": [38, 50, 74, 91, 171, 207, 208, 270, 275, 284], "highest_polar_longitudinal_frequency_cm-1": 288}, "structure": {"cell": {"a": 4.104, "c": 16.028}, "sites": [["Cs", "2c", "1/3", "2/3", 0.25], ["Gd", "2a", 0, 0, 0], ["S", "4f", "1/3", "2/3", 0.5924]], "relaxed_in": "r²SCAN+rVV10", "starting_structure": "a measured one from the Crystallography Open Database"}, "ground_state": {"method": "r²SCAN+rVV10", "program": "dft", "energy_above_hull_meV_per_atom": 0, "magnetic_order": "antiferromagnetic"}, "notes_on_the_results": {"notes": ["Those differ slightly, which adds to the error of any difference between the runs, and can by itself fail a check.", "Perturbation theory here doesn't take r²SCAN with spin, so the electronic permittivity is HSE06's, on the same structure. The field's k-mesh was a little too coarse. So HSE06's response is corrected by half of the change that PBEsol shows from that mesh to a converged one, since HSE06's electronic permittivity changed by about that share in our tests. Uncorrected, the mean electronic permittivity is 4.47.", "Of the 6.85 that the ions add to the mean permittivity, 5.42 comes from the vibration at 173 cm⁻¹ (kinetic energy 78% S and 21% Gd), 0.72 from that at 231 cm⁻¹ (70% S and 30% Gd) and 0.71 from that at 107 cm⁻¹ (62% Cs, 25% Gd and 12% S). The polar vibrations' mean frequency, weighted by what each adds and taken over inverse squares, is 163 cm⁻¹.", "The lowest optical vibration's kinetic energy is 78% Gd and 22% S, and the highest one's 79% S and 21% Gd.", "The structure's symmetry forbids piezoelectricity.", "For comparison, the crystal was relaxed again and calculated wholly in PBEsol, without dispersion forces. Its volume there is 2.5% smaller. Its gap on the k-mesh is then 2.06 eV. That gives a mean electronic permittivity of 5.43 and a static one of 13.0, with the lowest vibration at 37 cm⁻¹. That relaxation, and any run in PBEsol with phonons or Berry phases, count in this record's times, but not in its values."]}, "run_times": {"this_property": ["r²SCAN+rVV10 finite-difference Γ-point phonons with their ground state (16 atoms, 30 k-points, spin-polarised): 3.8 min on 16 vCPUs (Intel Xeon).", "r²SCAN+rVV10 single point with Berry-phase polarisation, 10 runs (16 atoms, 56 k-points, spin-polarised): 12 to 67 s each on 16 vCPUs (Intel Xeon), summing to 5.5 min.", "HSE06 single point (16 atoms, 12 k-points, spin-polarised): 28 s on 16 vCPUs (Intel Xeon).", "HSE06 DFPT permittivity and Born charges with their ground state (16 atoms, 12 k-points, spin-polarised): 18 min on 32 vCPUs (Intel Xeon).", "PBEsol single point, 3 runs (16 atoms, spin-polarised): from 17 s (24 k-points) to 53 s (100 k-points) on 4 vCPUs (Intel Xeon), summing to 1.7 min.", "PBEsol single point with band energies, 4 runs (16 atoms, 100 k-points, spin-polarised): from 12 s (bands at 8 k-points) to 16 s (bands at 45 k-points) on 16 vCPUs, summing to 55 s.", "PBEsol DFPT permittivity and Born charges with their ground state (16 atoms, 12 k-points, spin-polarised): 73 s on 16 vCPUs (Intel Xeon).", "PBEsol DFPT permittivity and Born charges with their ground state (16 atoms, 30 k-points, further k-points of its own for the field's response, spin-polarised): 74 s on 16 vCPUs (Intel Xeon).", "PBEsol relaxation (16 atoms, 24 k-points, spin-polarised, 5 steps): 10 s on 16 vCPUs (Intel Xeon).", "PBEsol DFPT Γ-point phonons, permittivity and Born charges with their ground state (16 atoms, 36 k-points, further k-points of its own for the field's response, spin-polarised): 3.0 min on 16 vCPUs (Intel Xeon).", "Together these used 14 vCPU-hours."]}}